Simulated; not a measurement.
{"formula": "V6MnFe5", "space_group": "Immm", "property": "Bader charges", "method": {"name": "r²SCAN, with Bader's analysis of the density", "program": "our DFT code", "known_error": "In our tests on over 100 crystals, our DFT code's and VASP's mean charges of an element differed by 0.01 e in the median, and by about 0.3 e at most, in perchlorates, where our DFT code's match a calculation with all the electrons."}, "notes": ["A Bader charge is not an oxidation state: in a salt it's usually smaller, and in an alloy it also counts how the atoms share the space.", "Our own script averages the atoms' charges, and gives any maximum of the density on a bond between two like atoms of a non-metal or metalloid to those atoms.", "Electrons between the atoms, as in an electride, count as an atom's unless the density has a maximum there.", "The remaining notes are on the crystal's structure and ground state.", "r²SCAN puts the magnetic metals Cr, Fe and Co too low in energy beside many of their compounds, so one that has been made can seem unstable, most of all where that element is among its competing phases.", "r²SCAN can give a metal moments that are too large, or that the real one lacks, and can choose the wrong order.", "r²SCAN's large moments on V made several metals' volumes over 5% too large in our tests."], "structure": {"cell": {"a": 4.178, "b": 5.909, "c": 12.533}, "sites": [["V", "4g", 0, 0.2516, 0], ["V", "8l", 0, 0.2492, 0.3326], ["Mn", "2b", 0, 0.5, 0.5], ["Fe", "2c", 0.5, 0.5, 0], ["Fe", "4i", 0, 0, 0.166], ["Fe", "4j", 0.5, 0, 0.3332]], "relaxed_in": "r²SCAN", "starting_structure": "a calculated one from the Alexandria database"}, "values": {"mean_charges_e": {"V": 0.76, "Mn": -0.59, "Fe": -0.79}, "mean_basin_volumes_Å3": {"V": 11.0, "Mn": 14.6, "Fe": 14.9}}, "ground_state": {"method": "r²SCAN", "program": "our DFT code", "energy_above_hull_meV_per_atom": 43, "magnetic_order": "ferrimagnetic"}, "run_times": {"this_property": ["Our DFT code, r²SCAN single point with Bader charges (12 atoms, 560 k-points, spin-polarised): 47 s on 16 vCPUs (AMD EPYC)."]}}